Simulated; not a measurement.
{"film": "amorphous In–Ga oxide (In:Ga = 1:1)", "defect": "one H in an oxygen vacancy", "method": "Plane-wave PAW DFT in VASP 6.6.1, with the potentials In_d, Ga_d_GW, Zn, O and H, at 450 eV, in a periodic amorphous cell of about 72 metal atoms, made self-consistent at the one k-point (¼, ¼, ¼). Each run begins with a rough one in PBEsol, which in a charged cell gives a BRMIX warning, as it starts from neutral atoms. Every run is a single point at a structure that r²SCAN relaxed in our DFT code, in a cell that a learned potential had quenched. A defect's structure is a minimum from a search about one site. It needn't be the lowest there, nor its charge the stable one. The cell has one defect for about 100 O, and a uniform background cancels any charge. Its O are matched to the perfect film's by the least movement, which also names any vacant site, and a distance from the defect is from the nearest of that site and its H. r²SCAN and LAK are meta-GGAs, and HSE06 is a screened hybrid. A shift is a core electron's binding energy, as XPS sees it, less its element's mean in the perfect cell. An initial-state shift has no hole, and is that of the depth of r²SCAN's 1s level, for the metals too. A shift with the hole comes from the cost in total energy of taking an electron from one atom's O 1s, In 3d, Ga 2p or Zn 2p shell and out of the cell, while the valence electrons relax, without spin, and the atoms and the other core electrons are held. That cost less the 1s level's depth is set against its mean over eight O, or two atoms of that metal, drawn at random from the perfect cell, and the difference is added to the initial-state shift. A defect's cell is aligned with the perfect one on the levels of the half of the atoms that lie furthest from the defect. The atoms described are any hydroxyl's O, the nearest metal to any H on metal and, where electrons are trapped, the nearby metal or pair of metals whose spheres gain most s electrons in r²SCAN. Beside an H, those must also match the metals that hold the electrons in our DFT code. If that leaves no O or no metal, the most changed one is added, which is that within 4 Å whose 1s level the defect moves most, up or down. In, Ga and Zn count as bonded to O within 2.65, 2.35 and 2.5 Å, and to H within 2.45, 2.2 and 2.25, and H to O within 1.3.", "film's_making": "The film is modelled by 8 cubic, periodic and stoichiometric cells of 180 atoms, with no surface and no hydrogen of their own. A learned potential cooled each from a melt, at 10 K/ps from 1,900 to 700 K, at no pressure. r²SCAN relaxed the cells to zero pressure, though a cube keeps a shear stress of about 1 GPa, and aged them: it put a vacancy (neutral, and +2) or a proton at each O, or a hydride beside each metal atom, relaxed, undid that and relaxed again, and kept any form that was over 0.04 eV lower with no O–O or metal–metal bond. A wider search can still find lower ones. A sputtered or ALD film isn't made so, and its structure may differ.", "known_errors": "An initial-state shift can have the wrong sign beside a defect: in our first 450 or so defects, r²SCAN's hole added 0.4 to 1.0 eV at a hydroxyl, and took 0.3 to 1.0 eV from a metal with trapped electrons, 0.2 ± 0.1 from a hydride's metal and 0.1 ± 0.2 from an O beside a vacancy. Beside a charged defect that was alone, with no free carriers, the shifts would be roughly 0.2 eV higher for each positive charge and lower for each negative one, which can be 100% of them, and that isn't added. The few drawn atoms leave the zero of the shifts with a hole unsure by about 0.04 eV, or 8% of a shift of 0.5 eV. In five defects' cells, a cutoff of 600 eV or four k-points moved r²SCAN's shifts by at most 0.01 eV, or 2% of their mean size. Between gases, such shifts were within about 5% of those of PySCF with all electrons, though each metal had only two or three gases. No larger cell was tried, and no second code has repeated a film.", "lab_check": "Against hydroxyls' measured O 1s shifts in eight crystalline hydroxides and oxyhydroxides, r²SCAN's were 14% (0.16 eV) off on average, mostly too small, which passes our bar of 25%. LAK's and HSE06's were 12% off. In amorphous InGaZnO₄, ZnGa₂O₄ and ZnAl₂O₄, seven separations of O 1s from a metal's line, less the same in that metal's own oxide, were 92% (0.23 eV) off in r²SCAN, which misses that bar, though the sources themselves scatter by 0.1 to 0.3 eV. The shifts of metal–metal bonds in GaSe and InSe had the right sign and were 33% too small, but are too few for a test. No shift at a vacancy or a hydride was checked.", "series": "XPS shifts: single H atoms in oxygen vacancies in amorphous In–Ga oxide (In:Ga = 1:1)", "cell": {"name": "cell 1, site 124", "atoms_with_no_defect": "In36 Ga36 O108", "side_Å": 13.14, "film's_density_g/cm³": 6.02}, "charge": "−1", "hydrogen_is": "H on metal", "metals_about_the_vacant_site_in_the_perfect_film": "InGa2", "atoms_within_4_Å_of_the_defect_or_described_below,_by_their_numbers_in_this_cell,_xyz_in_Å": "the vacant site: -0.16 -2.69 -1.86; H 179: 0.00 0.00 0.00; In 5: -0.13 -1.45 -2.65; Ga 36: -0.28 1.46 -0.69; Ga 38: 0.34 -4.05 -2.77; In 29: 1.45 -0.99 1.13; O 99: -0.42 -5.08 -1.37; O 146: -0.30 -2.28 0.92; Ga 51: -1.83 -1.76 0.07; O 81: 0.16 0.64 -2.46; O 147: -1.09 2.06 1.03; O 153: -2.06 -0.93 -1.56; O 157: 1.17 0.82 2.39; O 145: 2.87 0.18 -0.01; Ga 70: -0.64 1.13 2.57; O 178: 1.16 2.61 -0.68; O 117: 2.11 -4.73 -2.07; O 79: -1.19 -1.40 -4.44; O 141: -0.70 -4.80 -4.17; O 108: 2.37 -2.66 0.23; O 131: -2.52 -3.52 0.35; O 175: -1.97 2.39 -1.38; O 127: -1.03 -0.58 3.20; O 140: 1.75 -3.95 -4.43; Ga 64: 3.21 -3.42 -1.19; O 88: -3.02 -4.61 -2.51; O 164: -3.12 -1.21 1.27; O 105: 3.34 -2.05 -2.57; Ga 49: 3.08 1.93 -0.80; In 12: 1.25 -5.80 -0.37; In 19: -3.15 -1.69 -3.91; Ga 48: -1.02 -4.09 1.56; In 9: -3.30 0.87 -1.87; In 27: -2.30 -5.78 -0.84", "about_this_form": ["Its H is bonded as at charge +1, and metals nearby trap the two further electrons. Except in Ga-rich films with no In, such forms nearly always lie over their site's form at +1 in HSE06, even with the Fermi level at the conduction edge."], "atoms": [{"line": "O 1s of atom 146", "is": "the most changed O within 4 Å", "neighbours_(and_how_many_O_each_metal_has)": "Ga at 1.82 Å (4 O), Ga at 2.05 Å (5 O), In at 2.19 Å (5 O)", "from_the_defect_Å": 2.48, "in_the_perfect_film": "Ga at 1.90 Å (4 O), Ga at 1.92 Å (5 O), In at 2.24 Å (6 O)", "moved_from_there_Å": 2.03, "initial-state_shift_in_r²SCAN_eV": -0.51, "of_which_the_change_from_the_perfect_film_eV": -0.78, "shift_with_the_hole_eV": {"r²SCAN": -0.59, "LAK": -0.59, "HSE06": -0.63}}, {"line": "Ga 2p of atom 36", "is": "the nearest metal to an H on metal", "neighbours": "O at 1.84, 2.00, 2.00 and 2.05 Å; H at 1.64 Å; nearest metal In at 3.29 Å", "from_the_defect_Å": 1.64, "in_the_perfect_film": "O at 1.88, 1.92, 1.92, 2.05 and 2.13 Å; nearest metal In at 3.19 Å", "moved_from_there_Å": 0.26, "initial-state_shift_in_r²SCAN_eV": 0.36, "of_which_the_change_from_the_perfect_film_eV": -0.04, "shift_with_the_hole_eV": {"r²SCAN": 0.1, "LAK": 0.14, "HSE06": 0.11}}, {"line": "In 3d of atom 5", "is": "a metal with a share of the trapped electrons", "neighbours": "O at 2.08, 2.11 and 2.27 Å; nearest metal Ga at 2.65 Å", "from_the_defect_Å": 1.47, "in_the_perfect_film": "O at 2.04, 2.07, 2.15, 2.16 and 2.21 Å; nearest metal Ga at 2.86 Å", "moved_from_there_Å": 0.94, "s_electrons_gained_in_r²SCAN": 0.19, "initial-state_shift_in_r²SCAN_eV": 0.17, "of_which_the_change_from_the_perfect_film_eV": 0.4, "shift_with_the_hole_eV": {"r²SCAN": -0.3, "LAK": -0.29, "HSE06": -0.33}}, {"line": "Ga 2p of atom 38", "is": "a metal with a share of the trapped electrons", "neighbours": "O at 1.90, 1.90, 2.02 and 2.18 Å; nearest metal In at 2.65 Å", "from_the_defect_Å": 1.71, "in_the_perfect_film": "O at 1.83, 1.86, 1.86 and 1.94 Å; nearest metal In at 3.06 Å", "moved_from_there_Å": 0.42, "s_electrons_gained_in_r²SCAN": 0.05, "initial-state_shift_in_r²SCAN_eV": 0.14, "of_which_the_change_from_the_perfect_film_eV": 0.2, "shift_with_the_hole_eV": {"r²SCAN": -0.33, "LAK": -0.36, "HSE06": -0.35}}], "other_atoms_within_4_Å": {"columns": "the atom (and its neighbours), its distance from the defect in Å, its initial-state shift in r²SCAN, and the change in that from the perfect film, in eV", "rows": ["In 29 (5 O and 1 H, was 6 O) 2.09 0.24 -0.08", "O 99 (In2Ga) 2.46 -0.54 -0.10", "Ga 51 (4 O) 2.54 -0.15 -0.22", "O 81 (InGa2) 2.54 0.03 0.05", "O 147 (InGa2, was In2Ga2) 2.55 -0.19 -0.29", "O 153 (In2Ga) 2.61 0.32 0.77", "O 157 (InGa2, was In2Ga2) 2.78 0.14 0.22", "O 145 (In2Ga, was In3Ga) 2.87 -0.55 -0.21", "Ga 70 (4 O) 2.88 0.10 -0.04", "O 178 (InGa3) 2.93 0.12 0.15", "O 117 (In2Ga2) 3.06 0.28 -0.20", "O 79 (In3) 3.07 -0.59 0.03", "O 141 (InGa2) 3.18 -0.17 -0.21", "O 108 (InGa2) 3.28 -0.44 0.02", "O 131 (InGa3, was Ga3) 3.34 -0.13 -0.50", "O 175 (In2Ga2) 3.39 1.14 0.17", "O 127 (In2Ga) 3.41 -0.42 0.13", "O 140 (In2Ga2, was In2Ga) 3.44 0.06 -0.09", "Ga 64 (5 O) 3.51 -0.02 -0.16", "O 88 (InGa2) 3.51 -0.33 -0.20", "O 164 (InGa2, was In2Ga) 3.58 -0.12 0.44", "O 105 (InGa2) 3.62 0.31 -0.11", "Ga 49 (6 O) 3.72 -0.10 0.18", "In 12 (5 O) 3.72 -0.43 -0.48", "In 19 (5 O, was 6 O) 3.77 -0.28 0.14", "Ga 48 (5 O, was 4 O) 3.79 -0.17 -0.18", "In 9 (4 O, was 5 O) 3.89 0.65 0.42", "In 27 (6 O, was 5 O) 3.90 -0.35 -0.16"]}, "initial-state_shifts_in_r²SCAN_of_the_cell's_107_O": {"mean_change_from_the_perfect_film_of_the_19_within_4_Å_eV": -0.04, "greatest_eV": {"here": 1.14, "at_the_same_sites_in_the_perfect_film": 0.97}, "number_over_+0.8_eV": {"here": 3, "at_the_same_sites_in_the_perfect_film": 2}}, "rough_addition_to_the_shifts_beside_the_defect_if_it_were_alone,_with_no_background_or_free_carriers,_as_a_point_charge_in_the_film's_calculated_static_permittivity_eV": -0.2, "mean_seconds_for_one_hole_on_16_vCPUs,_with_the_last_two_starting_from_r²SCAN's_orbitals": {"the start in PBEsol": 277, "r²SCAN": 395, "LAK": 518, "HSE06": 2824}, "run_times": ["r²SCAN ground state, with core levels and field gradients, in VASP, 2 runs (180 atoms): 722 to 832 s each on 16 vCPUs (AMD EPYC).", "single points with a core hole in r²SCAN, then LAK, then HSE06, in VASP, 4 runs (180 atoms): 3,538 to 4,693 s each on 16 vCPUs (AMD EPYC, Intel Xeon).", "LAK ground state, with core levels and field gradients, in VASP (180 atoms): 1,132 s on 16 vCPUs (AMD EPYC).", "HSE06 ground state, with core levels and field gradients, in VASP (180 atoms): 2,762 s on 16 vCPUs (AMD EPYC)."]}